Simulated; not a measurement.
{"formula": "Sc3S2", "space_group": "R-3m", "property": "surface energy and work function", "of": {"face": "(0 0 0 1)", "termination": "Sc, with S at 1.55 Å, Sc at 3.10 Å and S at 4.64 Å beneath it as cut"}, "method": {"name": "r²SCAN on a slab", "program": "dft", "known_error": "In our r²SCAN tests on four faces of Fe and Ni, work functions were 0.25 to 1.0 eV too low, and Fe's mean surface energy matched measurement; other magnets' are untested."}, "notes": ["The slab was started in the crystal's magnetic order, and no other was tried at the face.", "The surface stress is rough: in our test on one face of a metal, it went from 0.8 to 1.9 N/m with the mesh and the thickness.", "The cut breaks 26.9 Sc–Sc (3.31 Å) bonds per nm², for the two new faces together.", "The slab is bare and stoichiometric. A learned potential (PET-OMat) chose its cut and starting positions, from which r²SCAN relaxed it. A reconstruction may have been missed, and no other thickness was tried."], "caution": "The crystal's structure or ground state is in some doubt; see the notes after the results.", "structure": {"cell": {"a": 3.587, "c": 26.321}, "sites": [["Sc", "3a", 0, 0, 0], ["Sc", "6c", 0, 0, 0.2157], ["S", "6c", 0, 0, 0.392]], "relaxed_in": "r²SCAN", "starting_structure": "a calculated one from the Alexandria database", "slab": {"atoms": 10, "thickness_A": 17.5, "surface_cell": {"a": 3.59, "b": 3.59, "gamma": 120.0}}}, "values": {"surface_energy_J_per_m2": 1.43, "work_function_eV": 3.97, "tensile_surface_stress_averaged_over_directions_N_per_m": 0.5, "outer_atoms_move_out_from_slab_middle_A": {"Sc": -0.08}}, "ground_state": {"method": "r²SCAN", "program": "dft", "energy_above_hull_meV_per_atom": 9, "magnetic_order": "ferromagnetic"}, "notes_on_the_results": {"notes": ["The remaining notes are on the crystal's structure and ground state.", "DFT often gives a metal weak moments that the real one lacks, so this one's may not be real."]}, "run_times": {"this_property": ["The learned potential PET-OMat, first guess at the structure, which DFT may not use (5 atoms): 7 s on 4 vCPUs (Intel Xeon).", "The learned potential PET-OMat, screening and relaxations of candidate slabs, 3 runs (at most 96 atoms): from 18 s (1 face) to 92 s (14 faces) on 16 vCPUs, summing to 2.4 min.", "r²SCAN relaxation in a fixed cell, 3 runs (spin-polarised, cell with vacuum, 5 steps): from 77 s (10 atoms, 121 k-points) to 9.8 min (20 atoms, 44 k-points) on 16 vCPUs, summing to 18 min.", "r²SCAN single point, 6 runs (spin-polarised): from 23 s (10 atoms, 256 k-points, cell with vacuum) to 4.8 min (20 atoms, 96 k-points, cell with vacuum) on 16 vCPUs, summing to 16 min.", "Together these used 9.5 vCPU-hours.", "These runs were for 3 cuts of its faces together."]}}